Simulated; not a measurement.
{"formula": "Hf3TeBr7", "space_group": "Cm", "property": "orbital make-up of the electronic states", "method": {"name": "r²SCAN+rVV10, with Löwdin's projections of the states", "program": "our DFT code", "known_error": "In our tests on 61 crystals, our DFT code and VASP agreed within 0.05 eV on a centre and 1 point on a share nine times in ten, but another choice of orbitals often changes a share by 10 to 60% of itself, and typically moves a centre by 0.1 eV, or by 0.3 for an early metal's d and 0.7 for a metal's p."}, "notes": ["Our DFT code projects the states on free atoms' orbitals, made orthogonal by Löwdin's method, and our own script averages over energy, so counts and shares are approximate.", "A shell's centre is the mean energy of the middle 80% of its filled states, over all its element's atoms, and its marks are the means around their 10% and 90% points. Its count includes its share of the bonds, so a formally empty shell has one too.", "Energies are from the valence-band top, and states are counted down to −17 eV. A shell may have gaps between its marks, so its centre is a mean and needn't be a level. Weight in a distant band can pull a mark far out, and the centre too.", "The shares of the highest filled and the lowest empty state are means over any states that are degenerate with them. Those within 0.3 eV can differ, since a flatter band nearby can outweigh that state.", "The rest of the states lies in shells that aren't named, such as most elements' outer s, or in no orbital, as between the atoms. Most metals' empty p shells aren't projected on, so their neighbours' counts and shares take in part of that weight.", "These states are calculated without spin–orbit coupling, which would split Br 4p, Hf 5d and Te 5p.", "The remaining notes are on the crystal's structure and ground state.", "Without a U, the gap in r²SCAN+rVV10 of a compound with moments on an open d shell can be several times too narrow.", "r²SCAN+rVV10 can choose the wrong magnetic order, or give one to a crystal that really has none."], "structure": {"cell": {"a": 12.775, "b": 7.515, "c": 6.819, "beta": 90.6}, "sites": [["Hf", "2a", 0, 0, 0], ["Hf", "4b", 0.2102, 0.2208, 0.0067], ["Te", "2a", 0.1513, 0, 0.316], ["Br", "2a", 0.3118, 0, 0.773], ["Br", "2a", 0.6379, 0, 0.2114], ["Br", "2a", 0.8054, 0, 0.7818], ["Br", "4b", 0.0548, 0.253, 0.7512], ["Br", "4b", 0.3931, 0.2568, 0.2115]], "relaxed_in": "r²SCAN+rVV10", "starting_structure": "a calculated one from the Alexandria database"}, "values": {"filled_shells": {"Hf 5d": {"electrons_per_atom": 2.8, "centre_eV": null, "lower_mark_eV": null, "upper_mark_eV": -0.1}, "Te 5s": {"electrons_per_atom": 1.8, "centre_eV": -11.06, "lower_mark_eV": -11.2, "upper_mark_eV": -7.2}, "Te 5p": {"electrons_per_atom": 4.3, "centre_eV": -2.5, "lower_mark_eV": -4.7, "upper_mark_eV": -1.4}, "Br 4p": {"electrons_per_atom": 5.3, "centre_eV": -4.25, "lower_mark_eV": -5.7, "upper_mark_eV": -2.7}}, "shares_within_0.3_eV_of_the_valence_band_top_percent": {"Hf 5d": 77, "Br 4p": 10, "Te 5p": 9, "Te 5s": 1, "the rest": 4}, "shares_within_0.3_eV_of_the_conduction_band_bottom_percent": {"Hf 5d": 82, "Br 4p": 9, "Te 5p": 5, "the rest": 4}, "shares_of_the_highest_filled_state_percent": {"Hf 5d": 74, "Te 5p": 13, "Br 4p": 9, "Te 5s": 1, "the rest": 3}, "shares_of_the_lowest_empty_state_percent": {"Hf 5d": 82, "Br 4p": 8, "Te 5p": 5, "the rest": 5}}, "ground_state": {"method": "r²SCAN+rVV10", "program": "our DFT code", "energy_above_hull_meV_per_atom": 18, "magnetic_order": "antiferromagnetic"}, "notes_on_the_results": {"notes": ["Part of Hf 5d lies far down, among the s bands, which pull its lower mark down to −10.5 eV, and can pull its centre too, which comes out at −3.32 eV, so neither is given as a value.", "The remaining notes are on the crystal's structure and ground state.", "The crystal's relaxation began in space group P3m1 with 11 atoms in the primitive cell, and didn't keep that symmetry."]}, "run_times": {"this_property": ["Our DFT code, r²SCAN+rVV10 single point with density of states (22 atoms, 5×5×5 k-mesh, 9×9×9 k-mesh for the density of states, spin-polarised): 12 min on 16 vCPUs (Intel Xeon)."]}}